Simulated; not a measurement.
{"formula": "Sr2OSe", "space_group": "P2_1/c", "property": "refractive index and optical absorption", "method": {"name": "r²SCAN+rVV10 by independent particles, moved to HSE06's gap, without excitons, local fields, phonons or spin–orbit coupling", "program": "dft", "known_error": "In our tests on 54 crystals with direct gaps over 1.2 eV, it missed the refractive index measured below the gap by 3% on average, while Abbe numbers were about a quarter too high, and absorption near the edge was often only half the measured."}, "notes": ["The remaining notes are on the crystal's structure and ground state.", "The gap in r²SCAN+rVV10 is typically 20 to 30% too narrow, by our tests."], "caution": "Some of these results are doubtful; see the notes after them.", "values": {"refractive_index_at_long_wavelengths": 2.04, "electronic_permittivity": 4.17, "refractive_index_at_589_nm": 2.11, "refractive_index_at_589_nm_by_polarisation": {"along a": 2.11, "perpendicular to the ab plane": 2.12, "along b": 2.12}, "birefringence_at_long_wavelengths": 0.009, "birefringence_at_589_nm": 0.011, "abbe_number": 20, "onset_of_direct_absorption_at_1_per_μm_eV": 4.25, "onset_above_band_gap_eV": 0.08, "onset_of_direct_absorption_at_10_per_μm_eV": 4.56, "direct_absorption_at_589_nm_per_μm": 0, "efficiency_of_an_ideal_solar_cell_0.5_μm_thick_by_direct_absorption_percent": 0.0}, "structure": {"cell": {"a": 7.481, "b": 7.934, "c": 6.764, "beta": 104.98}, "sites": [["Sr", "4e", 0.0597, 0.1196, 0.2323], ["Sr", "4e", 0.3691, 0.7497, 0.9668], ["O", "4e", 0.138, 0.6658, 0.6401], ["Se", "4e", 0.3144, 0.0799, 0.6926]], "relaxed_in": "r²SCAN+rVV10", "starting_structure": "a calculated one from the Alexandria database"}, "ground_state": {"method": "r²SCAN+rVV10", "program": "dft", "energy_above_hull_meV_per_atom": 93, "magnetic_order": "none"}, "notes_on_the_results": {"notes": ["Every transition is moved up by 0.52 eV, which makes the least direct gap 4.18 eV, as in HSE06. That is also its band gap, to within 0.02 eV.", "The transition across r²SCAN+rVV10's least direct gap, at Γ, is allowed: its Kane energy 2|p|²/m is 2.42 eV, as a mean over polarisations. Another strong transition lies only 0.04 eV higher, and isn't counted.", "Some polarisation reaches 1 per μm at 4.21 eV, and at 4.38 eV all of them do, a spread of 0.17 eV. The first polarisation lies along b and the last at 35° from a, 90° apart.", "Up to 11 eV, the mean ε₂, smoothed by 0.1 eV, has a peak of 6.1 at 6.4 eV.", "Spin–orbit coupling, which is left out, narrows the band gap by 0.07 eV, and may move the onsets by as much.", "The onsets share the error of HSE06's gap. In our tests on crystals other than halides to which it gave 4 to 6 eV, HSE06 missed 14 measured band gaps by 0.4 eV on average, nearly always too narrow, and 28 edges of absorption by as much, either way.", "The remaining notes are on the crystal's structure and ground state.", "Another structure of this formula, one from Alexandria in space group P4/nmm, lies 21 meV per atom below the crystal."]}, "run_times": {"this_property": ["HSE06 single point with band energies (16 atoms, 20 k-points, bands at 11 k-points): 27 s on 16 vCPUs (AMD EPYC).", "r²SCAN+rVV10 single point with independent-particle optics (16 atoms, 40 k-points, 196 bands, k·p interpolation between the k-points): 2.5 min on 4 vCPUs (AMD EPYC).", "r²SCAN+rVV10 single point with independent-particle optics (16 atoms, 40 k-points, 1 k-point for the optics, 77 empty bands): 49 s on 4 vCPUs (AMD EPYC).", "Together these used 20 vCPU-minutes."]}}